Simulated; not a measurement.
{"formula": "ErPdCu4", "space_group": "F-43m", "property": "optical response and colour of a metal", "method": {"name": "r²SCAN", "program": "our DFT code", "known_error": "In our tests on 21 metals, its reflectance near 633 nm missed the measured one by 4 percentage points in the median, but by 19 to 28 in copper, TiN and AuAl₂, and in an earlier test by 38 in VN."}, "notes": ["The spectrum is that of independent particles, without local fields or spin–orbit coupling. The free electrons' damping isn't calculated, but taken as 0.1 eV. The transitions between bands are smeared by 0.1 eV, and their lifetimes, which would smooth peaks and dips, are left out.", "A reflectance is a flat surface's at normal incidence, and the colour is that of its mirror reflection in daylight. They and ε are means over polarisations. The film is free-standing and has that mean ε, and the sunlight is AM1.5G. The sphere is far smaller than the wavelength, and a value for a range is a mean over photon energy. The dip is the lowest clear local minimum from 390 to 750 nm, and its place is only rough.", "r²SCAN puts the filled d bands of Cu too high, so any transitions from them begin too low, in a true metal by some tenths of an eV. The 4f electrons of Er are held in the core, so every transition from or to them is missing.", "The lowest plasmon is taken as the first energy at which ε₁ rises through zero with an ε₂ under 2, or under 5 if that zero is sharp. The strongest peak of energy loss can lie far higher. Over 8 eV ε₁ often grazes zero, so the plasmon can be many eV wide, and another zero could have counted. Its energy hasn't been tested against measurement.", "The remaining notes are on the crystal's structure and ground state.", "Er is calculated as trivalent, with its 4f electrons held in the core, so their moment and levels are left out. Its PAW file is pslibrary's, regenerated with an added f projector that was set by agreement with VASP."], "caution": "The crystal's structure or ground state is in some doubt; see the notes after the results.", "structure": {"cell": {"a": 6.969}, "sites": [["Er", "4a", 0, 0, 0], ["Pd", "4c", 0.25, 0.25, 0.25], ["Cu", "16e", 0.6241, 0.6241, 0.6241]], "relaxed_in": "r²SCAN", "starting_structure": "a calculated one from the Materials Project"}, "values": {"unscreened_plasma_energy_of_free_electrons_eV": 4.87, "lowest_plasmon_eV": 9.54, "interband_onset_eV": null, "reflectance_percent": {"450 nm": 57, "550 nm": 48, "633 nm": 52, "650 nm": 51}, "permittivity_at_633_nm": {"ε1": -2.2, "ε2": 14}, "dip_in_reflectance": {"wavelength_nm": 550, "reflectance_percent": 47}, "interband_ε2": {"0.5 eV": 87, "0.75 eV": 51, "1 eV": 48, "1.25 eV": 19, "1.5 eV": 14, "2 eV": 14, "3 eV": 11, "5 eV": 9.2}, "plasmonic_quality_−ε1/ε2_at_633_nm": 0.15, "colour_CIELAB": {"L*": 76, "a*": 4, "b*": -6, "C*": 7}, "sunlight_absorbed_by_an_opaque_piece_percent": 36, "daylight_through_a_10_nm_film_percent": 30, "absorption_of_a_small_sphere_in_water_um2_per_um3": {"400 to 700 nm": 19, "700 to 1350 nm": 6.0}, "mean_interband_ε2_from_800_to_2500_nm": 41}, "ground_state": {"method": "r²SCAN", "program": "our DFT code", "energy_above_hull_meV_per_atom": 0, "magnetic_order_without_4f_moments": "none"}, "notes_on_the_results": {"notes": ["The mean ε₁ first rises through zero at 2.23 eV, but with an ε₂ of 14 that is too damped to count as a plasmon. The lowest zero that is sharp, or has little loss, is the plasmon at 9.54 eV.", "Up to 8 eV, the mean ε₂ of the transitions between bands has local peaks of 17 at 2.5 eV and 11 at 4.8 eV. It is already over 1 at 0.3 eV, the lowest energy that is looked at, so no onset is given. A clear window, in which it stays under 1 just above the plasmon, is looked for only where the plasmon lies under 5 eV.", "Between 0.5 and 5 eV, a small sphere of it in water absorbs with its most prominent peak at 3.62 eV, where its cross-section for each volume is 58 μm² per μm³ and ε is −1.5 + 6.0i. The sphere's plasmon needs ε₁ near −3.5 and a small ε₂.", "The remaining notes are on the crystal's structure and ground state.", "Learned potentials relaxed some other structures of this formula and put them higher, and DFT didn't calculate them, so one may still be lower."]}, "run_times": {"this_property": ["Our DFT code, r²SCAN single point with independent-particle optics (6 atoms, 9×9×9 k-mesh, 37 empty bands): 4.2 min on 4 vCPUs (AMD EPYC)."]}}